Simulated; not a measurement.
{"formula": "Sc4Zr3O12", "space_group": "P1", "property": "Seebeck coefficient against doping and temperature", "of": {"carriers": "electrons"}, "method": {"name": "Boltzmann equation at a constant relaxation time, on HSE06's bands with spin–orbit coupling, as our own script fitted them to its levels and r²SCAN's", "program": "The DFT code and BoltzTraP2 26.3.1", "known_error": "In our only tests with gaps over 1 eV in r²SCAN, on three oxides and TiCoSb, whose gaps reach 2.2 eV, it fell short of all 14 measured coefficients, typically by a third. Our checks add no k-points between the lines that a note describes, so a value can occasionally be off by several times what they show, above all where many bands cross near an edge, as in a supercell."}, "notes": ["Each mass is that of one parabolic band with as many electrons and the same conductivity or Seebeck coefficient.", "The values without an axis are for grains of all orientations side by side. In so low a symmetry the axes are the conductivity's principal ones, which are found anew at each doping and temperature.", "While one sign of carrier conducts, the coefficient depends on how the relaxation time changes with energy, and not on its length. The second set of values has scattering in proportion to the density of states, which in doped crystals missed measurements by more, nearly always falling short, and sometimes had the wrong sign.", "Doping only moves the Fermi level in the static crystal's bands, which is crude at 10²¹ per cm³. Phonon drag and polarons are left out, and whether the crystal can be so doped or so heated isn't calculated.", "The remaining notes are on the crystal's structure and ground state.", "The gap in r²SCAN is typically 20 to 30% too narrow, by our tests."], "caution": "Some of these results are doubtful; see the notes after them.", "values": {"net_doping_per_cm3": [1e+18, 1e+19, 1e+20, 1e+21], "seebeck_coefficient_microvolt_per_K": {"300 K": [-656, -458, -262, -93], "600 K": [-748, -550, -353, -166], "900 K": [-802, -604, -406, -214]}, "seebeck_coefficient_with_scattering_by_density_of_states_microvolt_per_K": {"300 K": [-612, -414, -215, -28], "600 K": [-694, -496, -298, -109], "900 K": [-752, -554, -356, -166]}, "seebeck_coefficient_by_axis_microvolt_per_K": {"best conducting": {"300 K": [-642, -444, -248, -99], "600 K": [-742, -543, -346, -160], "900 K": [-796, -597, -399, -207]}, "second": {"300 K": [-656, -458, -262, -75], "600 K": [-742, -543, -346, -161], "900 K": [-802, -604, -406, -216]}, "third": {"300 K": [-687, -488, -290, -110], "600 K": [-768, -570, -372, -181], "900 K": [-813, -615, -417, -223]}}, "conductivity_over_relaxation_time_1e18_per_ohm_m_s": {"300 K": [0.0057, 0.057, 0.54, 3.6], "600 K": [0.0031, 0.031, 0.3, 2.5], "900 K": [0.0021, 0.021, 0.21, 1.9]}, "conductivity_over_relaxation_time_by_axis_1e18_per_ohm_m_s": {"best conducting": {"300 K": [0.0072, 0.072, 0.68, 4.4], "600 K": [0.0036, 0.036, 0.35, 2.8], "900 K": [0.0024, 0.024, 0.24, 2.1]}, "second": {"300 K": [0.0064, 0.063, 0.61, 4.0], "600 K": [0.0033, 0.033, 0.32, 2.6], "900 K": [0.0023, 0.022, 0.22, 2.0]}, "third": {"300 K": [0.0034, 0.034, 0.34, 2.6], "600 K": [0.0023, 0.023, 0.22, 1.9], "900 K": [0.0017, 0.017, 0.17, 1.5]}}, "fermi_level_above_the_conduction_band_bottom_eV": {"300 K": [-0.15, -0.09, -0.02, 0.06], "600 K": [-0.36, -0.24, -0.12, 0.02], "900 K": [-0.59, -0.41, -0.23, -0.04]}, "conductivity_mass_in_electron_masses": {"300 K": [5.0, 5.0, 5.2, 7.7], "600 K": [9.2, 9.2, 9.4, 12], "900 K": [13, 13, 14, 15]}, "seebeck_mass_in_electron_masses": {"300 K": [3.5, 3.5, 3.5, 3.3], "600 K": [3.6, 3.6, 3.6, 3.5], "900 K": [3.6, 3.6, 3.6, 3.6]}, "highest_power_factor_over_relaxation_time_1e10_W_per_m_K2_s": {"300 K": 4.5, "600 K": 6.8, "900 K": 8.5}, "doping_at_that_power_factor_per_cm3": {"300 K": 3e+20, "600 K": 8e+20, "900 K": 1e+21}, "seebeck_coefficient_at_that_power_factor_microvolt_per_K": {"300 K": -178, "600 K": -183, "900 K": -214}, "gap_of_these_bands_eV": 5.76}, "structure": {"cell": {"a": 6.148, "b": 6.172, "c": 12.327, "alpha": 99.58, "beta": 99.46, "gamma": 99.53}, "sites": [["Sc", "1a", 0, 0, 0], ["Sc", "1a", -0.0036, 1.0004, 0.4964], ["Sc", "1a", 0.2786, 0.214, 0.3143], ["Sc", "1a", 0.4565, 0.7519, 0.9606], ["Sc", "1a", 0.5304, 0.2878, 0.0876], ["Sc", "1a", 0.5275, 0.2788, 0.5841], ["Sc", "1a", 0.7449, 0.9214, 0.7268], ["Sc", "1a", 0.816, 0.4629, 0.3524], ["Zr", "1a", 0.1322, 0.5998, 0.6533], ["Zr", "1a", 0.1349, 0.6007, 0.1558], ["Zr", "1a", 0.2754, 0.2128, 0.8136], ["Zr", "1a", 0.4465, 0.7428, 0.4632], ["Zr", "1a", 0.7478, 0.9195, 0.2256], ["Zr", "1a", 0.8236, 0.4719, 0.8517], ["O", "1a", 0.0364, 0.6647, 0.9961], ["O", "1a", 0.0547, 0.667, 0.4943], ["O", "1a", 0.0765, 0.9292, 0.2027], ["O", "1a", 0.08, 0.9204, 0.7092], ["O", "1a", 0.1988, 0.286, 0.1084], ["O", "1a", 0.1977, 0.2773, 0.617], ["O", "1a", 0.2158, 0.5406, 0.8192], ["O", "1a", 0.2352, 0.5471, 0.3163], ["O", "1a", 0.3167, 0.0249, 0.4445], ["O", "1a", 0.3166, 0.0271, 0.9418], ["O", "1a", 0.4545, 0.7101, 0.1262], ["O", "1a", 0.4558, 0.7009, 0.6283], ["O", "1a", 0.5606, 0.1808, 0.2462], ["O", "1a", 0.5592, 0.1841, 0.7476], ["O", "1a", 0.559, 0.4283, 0.4488], ["O", "1a", 0.5593, 0.4272, 0.9443], ["O", "1a", 0.707, 0.7851, 0.3674], ["O", "1a", 0.7129, 0.7837, 0.8648], ["O", "1a", 0.7196, 0.0301, 0.0673], ["O", "1a", 0.7156, 0.0203, 0.5669], ["O", "1a", 0.811, 0.5082, 0.6855], ["O", "1a", 0.81, 0.5276, 0.1884], ["O", "1a", 0.9563, 0.1883, 0.8686], ["O", "1a", 0.957, 0.1844, 0.3671]], "relaxed_in": "r²SCAN", "starting_structure": "a calculated one from the Materials Project"}, "ground_state": {"method": "r²SCAN", "program": "dft", "energy_above_hull_meV_per_atom": 20, "magnetic_order": "none"}, "notes_on_the_results": {"notes": ["The bands are r²SCAN's, corrected by a fit to HSE06's own levels at 37 k-points. Near the edges the fit misses a point that is left out of it by about 4 meV, on average.", "The bands have a gap of 5.76 eV.", "Within 0.3 eV of their bottom, the conduction bands have minima at the zone-boundary point k = (0.5, −0.5, 0) (one valley), at a point near k = (0.15, 0.03, −0.44) (2 valleys, in one spin–orbit branch, 0.08 eV higher), at the zone-boundary point k = (0, 0, 0.5) (one valley, in one spin–orbit branch, 0.09 eV higher), at the zone-boundary point k = (0.5, −0.5, 0.5) (one valley, 0.11 eV higher) and further off at other points. Here k is in the reciprocal axes of the conventional cell. Valleys with a barrier of under 15 meV between them count as one. Where the coupling parts the spins, a valley that is named for a point may lie beside it. Where two bands cross, the interpolation can make the crossing look like a valley.", "The sums count the calculated bands' states within 1.2 eV of the band edges, with BoltzTraP2's limit on the Fermi function's argument (fd._FD_XMAX) set to 60. For the second set, our script finds the mean squared velocity at each energy in bins of 0.005 meV, on up to eight randomly shifted k-meshes.", "BoltzTraP2 interpolated the bands from 978 k-points that symmetry leaves distinct, and misses further points near the edges by about 1 meV. The crystal's lattice planes lie up to 11.9 Å apart, so each k-point near a band edge was put on a line of 16 across the zone, at right angles to those planes. As a check, the sums were repeated with lines of half as many, and with a Fourier series that is smoother from one line to the next, each time with other random shifts. That changes the given tables of Seebeck coefficients and conductivities by 2% or less, with a coefficient's size taken as at least 86 μV/K and at most 500.", "The highest power factor is sought among the dopings of 10¹⁷ to 10²¹ per cm³ that give the coefficient the carriers' own sign, and leave the Fermi level within 0.5 eV of the gap. At 900 K it is still rising at one of those limits."]}, "run_times": {"this_property": ["r²SCAN+SOC single point with band energies, 6 runs (38 atoms, 24 k-points): from 61 s (bands at 7 k-points) to 2.5 min (bands at 44 k-points) on 16 vCPUs (Intel Xeon), summing to 12 min.", "Gaussian-process model of a hybrid's correction to the bands, 3 runs: 2 to 3 s each on 4 vCPUs (Intel Xeon), summing to 7 s.", "HSE06+SOC single point with band energies, 5 runs (38 atoms, 12 k-points, bands at 6 k-points, light settings): 5.3 to 7.7 min each on 32 vCPUs (Intel Xeon), summing to 32 min.", "r²SCAN+SOC single point with band energies, 19 runs (38 atoms, 24 k-points): from 2.0 min (bands at 46 k-points) to 7.0 min (bands at 45 k-points) on 16 vCPUs (Intel Xeon), summing to 87 min.", "BoltzTraP2, band interpolation and Boltzmann transport, 3 runs (38 atoms, 80 bands): from 78 s (490 irreducible k-points) to 2.5 min (978 irreducible k-points) on 4 vCPUs, summing to 5.8 min.", "BoltzTraP2, band interpolation and search for valleys (38 atoms, 80 bands, 125 irreducible k-points): 4 s on 4 vCPUs (AMD EPYC).", "Together these used 44 vCPU-hours."]}}